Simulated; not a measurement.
{"formula": "C7H10NO5P", "space_group": "P-1", "property": "spin–orbit splittings at the band edges", "method": {"name": "r²SCAN with spin–orbit coupling", "program": "dft", "known_error": "In our tests on 11 semiconductors with no atom heavier than tellurium, r²SCAN's split-off energies were typically 5% under the measured ones (in Carrier and Wei, arXiv:cond-mat/0403409), while its gaps are usually too narrow, and its spin splittings have had only one test against measurement (Sakano et al., arXiv:1205.3005)."}, "notes": ["The bands, and so the gap, were made self-consistent with spin–orbit coupling, with no atom moved.", "The crystal has an inversion, which with time reversal keeps every level twofold, so no band's spins are split.", "Coordinates of k are in the reciprocal axes of the conventional cell.", "The remaining notes are on the crystal's structure and ground state.", "In a crystal of molecules, the gap in r²SCAN+rVV10 was typically 35 to 45% narrower than by G₀W₀ in our tests."], "structure": {"cell": {"a": 4.771, "b": 9.423, "c": 9.856, "alpha": 77.64, "beta": 76.79, "gamma": 88.65}, "sites": [["C", "2i", -0.0202, 0.1857, 0.0469], ["C", "2i", 0.1088, 0.5966, 0.1146], ["C", "2i", 0.1323, 0.3792, 0.7849], ["C", "2i", 0.1841, 0.6928, 0.983], ["C", "2i", 0.2217, 0.1627, 0.9463], ["C", "2i", 0.3044, 0.2591, 0.8146], ["C", "2i", 0.4244, 0.7615, 0.2875], ["H", "2i", 0.0248, 0.5494, 0.636], ["H", "2i", 0.0814, 0.8905, 0.8517], ["H", "2i", 0.1149, 0.8865, 0.3282], ["H", "2i", 0.1867, 0.1487, 0.3192], ["H", "2i", 0.238, 0.5031, 0.1415], ["H", "2i", 0.23, 0.427, 0.5634], ["H", "2i", 0.3719, 0.6738, 0.904], ["H", "2i", 0.3828, 0.543, 0.6324], ["H", "2i", 0.299, 0.9425, 0.6027], ["H", "2i", 0.3512, 0.069, 0.9696], ["P", "2i", 0.3155, 0.1934, 0.4176], ["O", "2i", 0.1899, 0.1032, 0.5656], ["O", "2i", 0.3016, 0.8874, 0.2542], ["O", "2i", 0.2913, 0.3566, 0.3973], ["O", "2i", 0.3184, 0.6672, 0.3915], ["O", "2i", 0.3552, 0.8382, 0.6302], ["N", "2i", 0.1956, 0.4805, 0.6476]], "relaxed_in": "r²SCAN+rVV10", "starting_structure": "a measured one from the Crystallography Open Database"}, "values": {"r²SCAN_gap_without_the_coupling_eV": 3.75, "r²SCAN_gap_with_the_coupling_eV": 3.75, "valence_top_at": "zone-boundary point k = (0.5, 0, 0.5)", "conduction_bottom_at": "zone-boundary point k = (0, 0.5, 0.5)", "valence_spin_splitting_meV": 0, "valence_spin_splitting_coefficient_α_eV_Å": 0, "conduction_spin_splitting_meV": 0, "conduction_spin_splitting_coefficient_α_eV_Å": 0}, "ground_state": {"method": "r²SCAN+rVV10", "program": "dft", "energy_above_hull_meV_per_atom": 163, "magnetic_order": "none"}, "notes_on_the_results": {"notes": ["Without the coupling, neither edge is a threefold level that lies clear of the other bands, so no split-off energy is given."]}, "run_times": {"this_property": ["r²SCAN single point, 2 runs (48 atoms): 6 s (24 k-points) and 16 s (108 k-points) on 16 vCPUs (AMD EPYC).", "r²SCAN single point with band energies, 2 runs (48 atoms, 24 k-points): 13 s (bands at 37 k-points) and 23 s (bands at 102 k-points) on 16 vCPUs (AMD EPYC).", "r²SCAN+SOC single point with band energies (48 atoms, 24 k-points, with a search for the band edges over many further k-points): 21 s on 16 vCPUs (AMD EPYC).", "Together these used 21 vCPU-minutes."]}}